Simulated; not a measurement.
{"formula": "NaCeSe2", "space_group": "R-3m", "property": "magnetic ground state among collinear orders", "method": {"name": "r²SCAN+rVV10", "program": "dft", "known_error": "On compounds of Ce, Yb and the actinides in our tests, it told rightly whether a magnet has a net moment or is an antiferromagnet in 29 of 41, and gave moments to 30 of 43 that have no magnetic order."}, "notes": ["The moments are spins alone, and a site's is that within a sphere whose radius is about 0.4 of its atom's shortest bond.", "r²SCAN leaves the 4f electron of trivalent Ce at the Fermi level, which can make an insulator a metal. A partly filled 4f shell has several states in r²SCAN, and a calculation can end in one that is up to 0.1 eV per atom above the lowest.", "The moment on Ce is the spin alone, without the orbital moment, which opposes the spin and is usually larger."], "caution": "Some of these results are doubtful; see the notes after them.", "values": {"magnetic_order": "ferromagnetic", "kind_of_order_is_decided_in_this_method": false, "net_moment_μB_per_formula_unit": 1.0, "magnetisation_T": 0.11, "site_moments_μB": {"Ce": 1.01}, "list_of_orders": [{"order": "spins opposed in 2/3 of the Ce–Ce pairs at 4.30 Å, 2/3 at 7.28 Å and 1/3 at 7.45 Å", "energy_meV_per_magnetic_atom": -0.3}, {"order": "spins opposed in 2/3 of the Ce–Ce pairs at 4.30 Å, 1/3 at 7.28 Å and 2/3 at 7.45 Å", "energy_meV_per_magnetic_atom": -0.2}, {"order": "spins opposed in 2/3 of the Ce–Ce pairs at 4.30 Å, 2/3 at 7.28 Å and 2/3 at 7.45 Å", "energy_meV_per_magnetic_atom": -0.1}, {"order": "spins opposed in none of the Ce–Ce pairs at 4.30 Å, all at 7.28 Å and none at 7.45 Å", "energy_meV_per_magnetic_atom": 0.0}, {"order": "parallel spins", "energy_meV_per_magnetic_atom": 0}]}, "structure": {"cell": {"a": 4.301, "c": 20.525}, "sites": [["Na", "3a", 0, 0, 0], ["Ce", "3b", 0, 0, 0.5], ["Se", "6c", 0, 0, 0.2467]], "relaxed_in": "r²SCAN+rVV10", "starting_structure": "a calculated one from the Materials Project"}, "ground_state": {"method": "r²SCAN+rVV10", "program": "dft", "energy_above_hull_meV_per_atom": 0}, "notes_on_the_results": {"notes": ["By their coarse meshes of k-points, the list's energies can be several meV off.", "The lowest orders that were compared lie within 1 meV per magnetic atom of each other, so in this method the crystal would order only below about 10 K, if at all, unless other pairs of spins couple more strongly.", "The magnetic order is undecided, since the lowest states are too close to rank with confidence. One of them has opposed spins and no net moment, and the values are for another.", "No state is clearly lower than this one, of those found from six collinear starts. The list's distances and energies, per Ce, are from rougher runs with fewer k-points, on the structure relaxed from parallel spins. With the full k-points, and relaxed only where that promised a gain, the best other state lies 0.3 meV per Ce lower. That is so slight that parallel spins are shown by convention. The gap depends on the order: in r²SCAN+rVV10 and on the same k-points, another state, with opposed spins and no net moment, has a gap that is 0.09 eV wider. The list leaves out the state without moments, which lies at +626.", "Beside the open 4f shell of trivalent Ce, the gap in r²SCAN+rVV10 usually opens at the 4f levels, and one of this size was typically a third of HSE06's in our tests."]}}